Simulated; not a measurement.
{"film": "amorphous In–Ga–Zn oxide (In:Ga:Zn = 4:1:1)", "defect": "one F in place of an O", "series": "F atoms in place of O in amorphous In–Ga–Zn oxide (In:Ga:Zn = 4:1:1), from site to site", "method": "Plane-wave PAW DFT in our DFT code, at the one k-point (¼, ¼, ¼) and at the film's own fixed lattice. r²SCAN found the structures, with the middle of a smooth cutoff at 330 eV in the searches and then at 540 eV. HSE06, DD-PBE0 and HISS are single points at those structures, at 510 eV. DD-PBE0 has 1/ε∞ = 0.257 of exact exchange, by the film's calculated ε∞, and HISS is a double range-separated hybrid. An even number of electrons was relaxed without spin, and then tested for a lower magnetic state in r²SCAN, but not in the hybrids. \"HSE06, relaxed\" is no single point, but has each structure converged again in HSE06. At each charge DFT relaxed starting structures about the site. Where a first round of those gave a form of the wanted sort, with an even number of electrons, a learned potential proposed more. The lowest form of that sort was taken, which needn't be the lowest in the cell. Where hops were searched, it then settled, step by step, into any lower minimum that it reaches with its charge kept, either over less than 0.2 eV or, if that minimum is no hop away, by a way no higher than its lowest hop. The film wasn't annealed about it. At +1 it's the ion F⁻ at the chosen O's site, or within 2.5 Å of it. At −1, r²SCAN searched for a form that traps two further electrons on metals, of which one lies within 4.2 Å of that site or of the ion. Where there is none, or the level (+1/−1) lies over the conduction edge, it's a shallow donor as far as this search shows, and any such trap is at most metastable. Its starts had the ion at or beside its site, so that form and level are for an ion that has had no time to diffuse away. Parting into a neutral vacancy and a distant ion is often lower, and is estimated apart, where both were calculated. That adds the vacancy's formation energy to that of the added ion that is its cell's lowest in r²SCAN, with no interaction or barrier. Charge 0 wasn't searched, since all three traps of one electron that we tested gave it to the band in a larger cell. A formation energy has the Fermi level at the same method's conduction edge, counts F from ½F₂ and O from ½O₂ at rest, and has Kumagai and Oba's correction for a charge's images. A level (q/q′) is the Fermi level at which those charges' lowest forms tie. Unless they say otherwise, levels are counted from the same method's conduction edge in the perfect cell, with its atoms at rest, so a positive one is in the band. The valence edge is that cell's highest filled level, and a level under it means that the holes would rather be in the band. Two charges' forms may lie at different places, and what is calculated from both then includes the energy of that move. The edges are from a 2×2×2 mesh through Γ. Electrons that spread over more than a quarter of the atoms are the band's, and give no value. Atoms' charges and spins, lengths and harmonic wavenumbers are r²SCAN's, the last with all but the defect's own atoms held. A free energy adds the ideal gases, those atoms' modes and an O₂'s spin states, less the chosen O's three modes for each O of the film that those atoms include or replace, and no other change in the film's vibrations or edges. To see whether the glass itself had relaxed, each of r²SCAN's forms was undone and relaxed, which can miss a gain. A form one hop away wasn't, and may include one. It's the end of a hop that was recorded, and others may end lower. In, Ga and Zn count as bonded to O, F or N within 2.65, 2.35 and 2.5 Å, and to Cl within 0.35 more. Two anions are bonded within 2.1 Å, or 2.3 with Cl. A metal's count of O leaves out an added O₂. Its bond to O is broken or made if it passes that length by 0.15 Å on both sides. Coordinates are in Å from the middle of the defect's anions, or from the O that has most of a lone hole, as are a form's distances to the chosen site and to other forms. The film's change leaves out any atom that is added or taken out, with its bonds.", "film's_making": "The film is modelled by 7 cubic, periodic and stoichiometric cells of 174 atoms, with no surface and no hydrogen of their own. A learned potential cooled each from a melt, at 10 K/ps from 1,900 to 700 K, at no pressure. 1 more of this film's cells was dropped for beginning to crystallise. r²SCAN relaxed the cells to zero pressure, though a cube keeps a shear stress of about 1 GPa, and aged them: it put a vacancy (neutral, and +2) or a proton at each O, or a hydride beside each metal atom, relaxed, undid that and relaxed again, and kept any form that was over 0.04 eV lower with no O–O or metal–metal bond. A wider search can still find lower ones. A sputtered or ALD film isn't made so, and its structure may differ.", "known_errors": "At 30 sites of ten such defects in three compositions, r²SCAN's search was repeated with up to twice the starts and other random shakes. Of their 55 forms, 51 kept their energy within 0.05 eV. The other four differed by 0.3 to 0.5 eV (20 to 35% of r²SCAN's mean gap), two each way, so a search can miss a lower form. The two that fell were among the five traps beside F or Cl, so the level (+1/−1) may well be too high, there by 0.15 eV. In cells four times as large, relaxed again in r²SCAN at the lower cutoff and with no new search, 55 formation energies moved by 0.13 eV, and 39 levels by 0.12 (root mean squares; both about 9% of that gap). Those of charged added O, of two holes and of two trapped electrons moved by up to 0.5. At the same structures, 16 r²SCAN levels differed in VASP by 0.04 eV, and 47 formation energies by 0.08 (root mean squares; 3 and 6% of that gap). From each method's conduction edge, 27 two-electron levels of added O, and of N, F or Cl in an O's place, lay on average 0.60 eV higher in r²SCAN than in the RPA with G₀W₀'s edge, and 0.42 higher in HSE06 (20 and 14% of G₀W₀'s gap). DD-PBE0's and HISS's differed from the RPA's by 2 and 4% of it (root mean squares).", "lab_check": "No energy or level of this defect in an amorphous film was compared with a measurement, so those and their trends with composition are unchecked. In crystals, the enthalpies of making ZnF₂ and GaF₃ from their metals' oxides and F₂, with O₂ given off, were compared with measured ones, at 298 K and with r²SCAN's harmonic modes. HSE06's were 2.5% off (0.05 eV for each F; a root mean square), within our bar of 0.2 eV, r²SCAN's and DD-PBE0's 3%, and HISS's 6%. In crystalline In₂O₃ and ZnO, r²SCAN's search found no form that traps further electrons. That agrees with measured films of In₂O₃ and (Mg,Zn)O, in which F is a shallow donor, though most of their F gives no carrier. HSE06's gap of amorphous InGaZnO₄ is 21% under measured ones, and DD-PBE0's and HISS's are 8 to 9% over.", "cell": {"atoms": "In48 Ga12 Zn12 O102", "side_Å": 13.18, "film's_density_g/cm³": 6.37}, "site": "cell 3, site 84 (In3Ga), an O that was chosen at random, apart from its cell's others", "that_O_in_the_perfect_film": {"its_metals_(and_how_many_O_each_has)": "Ga at 1.98 Å (5 O), In at 2.11 Å (6 O), In at 2.23 Å (5 O), In at 2.43 Å (6 O)", "Bader_charge_e": -1.32, "electron's_potential_energy_over_the_mean_at_O_eV": 0.11, "atoms_within_3.5_Å_of_it_xyz": "O 0.00 0.00 0.00; Ga -1.27 -0.84 -1.26; In -1.40 0.77 1.39; In 0.14 1.87 -1.20; In 2.19 0.42 0.95; O -1.08 0.54 -2.43; O -2.72 -0.27 -0.07; O 2.03 -1.63 0.85; O 0.06 -2.10 -1.81; O 0.66 1.29 2.40; O 2.17 1.89 -0.52; O -1.33 2.62 0.11; In 0.36 -2.36 1.83; Zn 1.86 -2.01 -1.24; O -0.86 -0.96 2.81"}, "cell's_gap_eV": {"r²SCAN": 1.34, "HSE06": 2.36, "DD-PBE0": 3.12, "HISS": 3.26, "HSE06, relaxed": 2.43}, "calculated_static_permittivity_in_the_correction": 14.0, "charges": [{"charge": "+1", "starting_structures": "21", "it_is": "a fluoride ion", "its_anions": [{"atom": "F", "its_metals_(and_how_many_O_each_has)": "Ga at 2.15 Å (4 O), In at 2.18 Å (5 O), In at 2.35 Å (4 O), In at 2.58 Å (5 O)", "Bader_charge_e": -0.82}], "from_the_chosen_site_Å": 0.01, "film's_change": {"furthest_move": "Ga by 0.17 Å"}, "atoms_within_3.5_Å_xyz": "F 0.00 0.00 0.00; Ga -1.41 -0.87 -1.37; In -1.44 0.78 1.43; In 0.15 2.01 -1.22; In 2.33 0.42 1.02; O -1.05 0.60 -2.36; O 1.98 -1.58 0.83; O 0.02 -2.05 -1.71; O -2.67 -0.28 -0.05; O 0.64 1.25 2.34; O 2.12 1.82 -0.47; O -1.34 2.56 0.12; Zn 1.86 -1.99 -1.28; In 0.37 -2.39 1.84; O -0.88 -0.96 2.75", "its_own_atoms'_wavenumbers_cm⁻¹": [356, 312, 235], "formation_energy_eV": {"r²SCAN": -1.48, "HSE06": -1.29, "DD-PBE0": -0.97, "HISS": -0.98, "HSE06, relaxed": -1.25}, "of_which_the_images'_correction_in_r²SCAN_eV": 0.11, "to_add_for_a_free_energy_eV": {"against": "1 bar of F₂ and 0.2 bar of O₂", "250 °C": -0.08}}, {"charge": "−1", "starting_structures": "44, of which 33 shared their charge with a band, or had no bond to hold it", "it_is": "a fluoride ion, with two electrons trapped near it", "its_anions": [{"atom": "F", "its_metals_(and_how_many_O_each_has)": "Ga at 2.16 Å (4 O), In at 2.17 Å (5 O), In at 2.33 Å (5 O)", "Bader_charge_e": -0.82}], "trapped_electrons": {"of_the_highest_filled_level": "In with 3 O has 20% (and gains 0.61 e), In with 4 O has 12% (and gains 0.44 e)", "closest_of_those_metals": "In–In at 2.93 Å, against 3.44 in the perfect film"}, "from_the_chosen_site_Å": 0.19, "film's_change": {"furthest_move": "O by 3.21 Å", "move_over_0.5_Å": "3 O, 2 In and 1 Zn", "bonds_broken": "7 In–O and 1 Zn–O", "bonds_made": "3 In–O and 1 Ga–O"}, "atoms_within_3.5_Å_xyz": "F 0.00 0.00 0.00; Ga -1.31 -0.88 -1.48; In -1.55 0.65 1.37; In 0.30 1.96 -1.22; O -2.64 -0.32 -0.23; O -0.93 0.60 -2.45; O 0.14 -2.03 -1.80; In 2.62 0.05 0.89; O 2.22 1.59 -0.48; In 0.88 -2.21 1.54; O -1.29 2.53 0.01; O -0.71 -1.02 2.58; O 1.93 0.75 2.71; O -0.61 1.83 2.88; Zn 1.98 -2.06 -1.98", "its_own_atoms'_wavenumbers_cm⁻¹": [349, 275, 241], "trapped_electrons'_Kohn–Sham_level_from_the_conduction_edge_eV": {"r²SCAN": -0.51, "HSE06": -1.11, "DD-PBE0": -1.81, "HISS": -1.67, "HSE06, relaxed": -1.2}, "formation_energy_eV": {"r²SCAN": 0.66, "HSE06": 0.5, "DD-PBE0": 0.17, "HISS": 0.19, "HSE06, relaxed": 0.45}, "of_which_the_images'_correction_in_r²SCAN_eV": 0.07, "to_add_for_a_free_energy_eV": {"against": "1 bar of F₂ and 0.2 bar of O₂"}}], "between_the_charges'_forms_in_r²SCAN_Å": {"+1 and −1": 0.2}, "levels_from_the_conduction_edge_eV": {"(+1/−1)": {"r²SCAN": 1.07, "HSE06": 0.89, "DD-PBE0": 0.57, "HISS": 0.58, "HSE06, relaxed": 0.85}}, "stablest_of_these_charges_at_the_conduction_edge,_before_any_hop": {"r²SCAN": "+1", "HSE06": "+1", "DD-PBE0": "+1", "HISS": "+1", "HSE06, relaxed": "+1"}, "those_methods_agree_on_it": true, "formation_energy_of_this_site's_bare_vacancy,_before_any_settling_elsewhere,_by_charge_eV": {"+2": {"r²SCAN": 2.82, "HSE06": 2.95, "DD-PBE0": 3.63, "HISS": 3.96, "HSE06, relaxed": 3.01}}, "energy_of_filling_it_from_½F₂,_with_electrons_at_the_conduction_edge_eV": {"from charge +2 to +1": {"r²SCAN": -4.3, "HSE06": -4.24, "DD-PBE0": -4.6, "HISS": -4.93, "HSE06, relaxed": -4.26}}, "notes": ["At charge −1, in r²SCAN, the highest filled level lies within 0.55 eV of the conduction edge, so in a larger cell the band may take its electrons.", "At charge −1, the film doesn't go back once the defect is undone, but in r²SCAN stays 0.18 eV over where it began.", "In r²SCAN, HSE06, DD-PBE0, HISS and relaxed HSE06 it's a shallow donor here, unless the ion can leave its site behind, and this form at −1 is at most metastable."], "note_on_the_runs": "A run of rough relaxations has up to four, with the time of all and the steps of the longest.", "run_times": ["rough r²SCAN relaxations of a search, in our DFT code, 28 runs (174 atoms): 83 to 3,936 s each on 4 vCPUs (AMD EPYC, Intel Xeon).", "relaxations with a learned potential, and not DFT (174 atoms): 6 s on one shared H100.", "r²SCAN relaxation and single point, in our DFT code, 4 runs (174 atoms): 178 to 521 s each on 8 vCPUs (AMD EPYC, Intel Xeon).", "single points in HSE06, DD-PBE0, HISS, with the search for lower states, in our DFT code, 2 runs (174 atoms): 728 to 1,632 s each on 16 vCPUs (AMD EPYC, Intel Xeon).", "HSE06 relaxation and single point, in our DFT code, 2 runs (174 atoms): 473 to 1,159 s each on 16 vCPUs (AMD EPYC, Intel Xeon).", "r²SCAN force constants by finite differences, in our DFT code, 3 runs (174 atoms): 188 to 327 s each on 8 vCPUs (AMD EPYC).", "the molecule F₂ in each method, with its modes, in our DFT code (2 atoms): 210 s on 8 vCPUs (Intel Xeon).", "the molecule O₂ in each method, in our DFT code (2 atoms): 58 s on one H200.", "rough r²SCAN relaxations of a search, in our DFT code (174 atoms): 46 s on 8 vCPUs (AMD EPYC).", "single points in HSE06, DD-PBE0, HISS, with the search for lower states, in our DFT code (174 atoms): 44 s on one H200.", "HSE06 relaxation and single point, in our DFT code (174 atoms): 23 s on one H200.", "single points in r²SCAN, HSE06, DD-PBE0, HISS, with the search for lower states, in our DFT code (174 atoms): 149 s on one H200.", "single points in HSE06, with the search for lower states, in our DFT code (174 atoms): 43 s on one H200."]}